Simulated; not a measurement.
{"formula": "TiNiSi", "space_group": "Pnma", "property": "surface energy and work function", "of": {"face": "(1 0 0)", "terminations": ["half a plane of Ti, with Ti at 0.27 Å beneath it as cut", "half a plane of Ti, with Ni at 0.72 Å beneath it as cut"]}, "method": {"name": "r²SCAN on a slab", "program": "dft", "known_error": "In our r²SCAN tests, work functions were 0.2 eV too low on average and up to 0.7 (37 faces of 16 crystals), and five elements' mean surface energies within 21% of measurement; compounds' are untested."}, "notes": ["The slab has no spin, so any moment that Ni would take up at the face is left out.", "The surface stress is rough: in our test on one face of a metal, it went from 0.8 to 1.9 N/m with the mesh and the thickness.", "The cut leaves half of one plane on each side, and a face that ends in a whole plane can have very different values.", "The cut breaks 23.6 Ti–Ni (2.74 to 2.88 Å), 17.7 Ti–Si (2.57 to 2.62 Å), 11.8 Ti–Ti (3.13 to 3.21 Å), 7.9 Ni–Ni (2.64 Å) and 7.9 Ni–Si (2.33 Å) bonds per nm², for the two new faces together.", "The slab's two sides differ, so its energy and stress are their means, and any pair of numbers is in the order of the terminations.", "The slab is bare and stoichiometric. A learned potential (PET-OMat) chose its cut and starting positions, from which r²SCAN relaxed it, with its middle held. A reconstruction may have been missed, and no other thickness was tried."], "caution": "The crystal's structure or ground state is in some doubt; see the notes after the results.", "structure": {"cell": {"a": 6.128, "b": 3.642, "c": 6.967}, "sites": [["Ti", "4c", 0.0218, 0.25, 0.1814], ["Ni", "4c", 0.1401, 0.25, 0.5603], ["Si", "4c", 0.2667, 0.25, 0.8787]], "relaxed_in": "r²SCAN", "starting_structure": "a measured one from the Crystallography Open Database", "slab": {"atoms": 48, "thickness_A": 12.3, "surface_cell": {"a": 3.64, "b": 13.93, "gamma": 90.0}}}, "values": {"mean_surface_energy_J_per_m2": 2.8, "work_function_eV": [3.25, 3.67], "mean_tensile_surface_stress_averaged_over_directions_N_per_m": 0.2, "outer_atoms_move_out_from_slab_middle_A": [{"Ti": -0.24}, {"Ti": -0.24}]}, "ground_state": {"method": "r²SCAN", "program": "dft", "energy_above_hull_meV_per_atom": 0, "magnetic_order": "none"}, "notes_on_the_results": {"notes": ["Another cut of this face gives 2.75 J/m², as the mean of its two sides.", "The remaining notes are on the crystal's structure and ground state.", "Learned potentials relaxed some other structures of this formula and put them higher, and DFT didn't calculate them, so one may still be lower."]}, "run_times": {"this_property": ["The learned potential PET-OMat, first guess at the structure, which DFT may not use (12 atoms): 10 s on 4 vCPUs (Intel Xeon).", "The learned potential PET-OMat, screening and relaxations of candidate slabs, 4 runs (at most 112 atoms): from 36 s (1 face) to 3.5 min (13 faces) on 16 vCPUs, summing to 5.6 min.", "r²SCAN relaxation in a fixed cell, 5 runs (cell with vacuum): from 30 s (24 atoms, 60 k-points, 4 steps) to 2.1 min (48 atoms, 30 k-points, 6 steps) on 16 vCPUs, summing to 5.1 min.", "r²SCAN single point, 8 runs: from 17 s (12 atoms, 1,350 k-points) to 2.2 min (48 atoms, 60 k-points, cell with vacuum) on 16 vCPUs (AMD EPYC), summing to 6.5 min.", "r²SCAN single point (12 atoms, 1,350 k-points): 47 s on 4 vCPUs (Intel Xeon 6975P-C).", "Together these used 4.7 vCPU-hours.", "These runs were for 5 cuts of its faces together."]}}